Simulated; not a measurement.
{"formula": "Co7NiSi16", "space_group": "Fm-3m", "property": "dilute substitutional solute", "of": {"solute": "As"}, "method": {"name": "r²SCAN supercell, relaxed in a fixed cell and corrected for its strain", "program": "dft", "known_error": "In pure non-magnetic metals, plain r²SCAN missed 22 measured heats of solution by 0.13 eV on average and up to 0.5, 32 changes of volume by 0.6 Å³ and up to 3.8, with transition metals' the worst, and 18 bindings with a vacancy by 0.07 eV and up to 0.2, and all three heats at saturation were 0.3 to 0.7 eV too high; no compound was checked."}, "notes": ["One atom of As took the place of one of Si or Ni or Co in a supercell of 96 atoms that repeats every 10.6 Å, and the atoms were relaxed in the fixed cell. Each of five unlike sites was calculated.", "No site between the atoms was calculated. Each relaxation kept its starting symmetry, so a lower form with less would have been missed. Zero-point motion and the entropy of vibrations are left out.", "An element's sites are numbered in the order in which the structure lists them."], "structure": {"cell": {"a": 10.639}, "sites": [["Co", "4a", 0, 0, 0], ["Co", "24d", 0, 0.25, 0.25], ["Ni", "4b", 0.5, 0.5, 0.5], ["Si", "32f", 0.1248, 0.1248, 0.1248], ["Si", "32f", 0.3737, 0.3737, 0.3737]], "relaxed_in": "r²SCAN", "starting_structure": "an ordered model of a disordered alloy, made by putting other elements into a structure from the Materials Project or the Crystallography Open Database and relaxing it with the learned potential PET-OMat"}, "values": {"replaces": "Si", "site": ["Si", "32f", 0.3737, 0.3737, 0.3737], "heat_of_solution_from_its_element_eV": 0.54, "chemical_potential_of_the_replaced_atom_for_that_heat_from_its_element_eV": -0.25, "heat_of_solution_at_saturation_eV": 0.68, "change_of_volume_Å3_per_solute_atom": 3.1}, "ground_state": {"method": "r²SCAN", "program": "dft", "energy_above_hull_meV_per_atom": 0, "magnetic_order": "none"}, "notes_on_the_results": {"notes": ["Its heat of solution on Si2 is 0.54 eV, counted from black As (space group Cmce, not its usual form). That is for the growth of the host that favours the solute most, with a chemical potential, counted from the element at 0 K, of −0.25 eV for Si, in equilibrium with solid Co₃NiSi₈ from our own calculations and solid CoSi from the Materials Project. It would be 0.54 eV on Si1, 1.06 eV on Ni, 1.25 eV on Co1 and 1.39 eV on Co2, in the growth that favours each. So those differences aren't site preferences. In a growth in which the host is poorest in Si, the As prefers the site of Si2 to that of Ni by 1.08 eV. In a growth in which the host is poorest in Ni, the As prefers the site of Si2 to that of Ni by 0.27 eV. In a growth in which the host is poorest in Co, the As prefers the site of Si2 to that of Ni by 0.32 eV. At saturation the heat on Si2 is 0.68 eV, with chemical potentials, counted from the elements at 0 K, of −0.14 eV for As and −0.25 eV for Si, in equilibrium with solid Co₃NiSi₈ from our own calculations, solid CoAs₃ from the Materials Project and solid CoSi from the Materials Project. That heat depends on how stable solid Co₃NiSi₈ really is, for which only a predicted structure was used. The higher that is, the less dissolves.", "Relaxing moves the nearest atoms: 3 Co by under 0.01 Å on average; 1 Ni by 0.02 Å outwards; 6 Si by 0.06 Å outwards on average. By the cell's stress and the host's bulk modulus, each atom of As would swell the crystal by 3.1 Å³, or 24% of a mean atom's volume. No moment was put on the solute."]}, "run_times": {"this_property": ["Choice of a supercell: 3 s on 16 vCPUs (Intel Xeon).", "r²SCAN single point, 13 runs: from 8 s (24 atoms, 8×8×8 k-mesh) to 3.5 min (96 atoms, 128 k-points) on 16 vCPUs (AMD EPYC), summing to 18 min.", "r²SCAN relaxation in a fixed cell, 10 runs (96 atoms, 3×3×3 k-mesh): from 27 s to 65 s (both of those: 4 steps) on 16 vCPUs (AMD EPYC), summing to 8.2 min.", "Together these used 7.1 vCPU-hours.", "Its runs, timed or not, include those on the perfect crystal, but not any shared ones behind its elements' energies and its competing phases."]}}